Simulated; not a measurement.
{"title": "Diffusion of Li through W, by vacancies", "series": ["Guests in W, on the host's site", "Li in elemental metals, on the host's site"], "method": "Plane-wave PAW DFT in our DFT code, in a neutral periodic cell of the ideal crystal, of fixed size, at 0 K, with no zero-point energy or spin–orbit coupling. The learned potential PET-OMat-S 1.0 proposed starting structures, and gives none of the values. r²SCAN relaxed them with quicker settings: a 2×2×2 k-mesh, a smearing of 0.2 eV, coarser grids, larger cores for a host's late metals, and plane waves that fade out around 390 eV. r²SCAN's energies are single points at those structures, on a 5×5×5 mesh (interpolated from a coarser one) with that cutoff at 390 eV and a search for lower electronic and magnetic states, and are extrapolated from a smearing of 0.1 eV to none. PBEsol, RPBE and optB86b-vdW gave single points on the coarse mesh, with spin only where r²SCAN has moments and with those structures stretched to each one's own lattice, and take r²SCAN's correction for the mesh.", "search": "The potential found 6 forms and tried 17 paths between them. r²SCAN then made 4 relaxations, screened the saddles that could matter by single points, and made 3 climbing-image elastic bands, from bent starts. No saddle's vibrations were calculated. The search allows one vacancy, within 5.0 Å of the guest, and at most one host atom on a wrong site, so it leaves out clusters of vacancies. This is diffusion through the perfect lattice, while in a real film grain boundaries are often much faster.", "definitions": "The migration barrier is the highest saddle of the lowest path found on which the guest can travel without end, over the defect's lowest form. The pair has to travel as a whole, so the vacancy must also get round the guest, or leave it and come back. A binding energy is positive where the two attract. The activation energies are the highest saddle over the lone guest on its site, with and without the cost of making the vacancy, and hold at low temperature while few guests are paired. But where a vacancy costs less than the binding energy, most guests on these sites are paired in equilibrium, so the one with equilibrium vacancies counts from the pair, and equals the migration barrier. Clusters aren't allowed for. A guest that prefers another sort of site has to pay that difference too. A removed host atom joins the host. A relaxation volume is by how much the defect would swell a free crystal, and directions are on the conventional cell's three axes.", "known_errors": "Against measurements, the main method's activation energies were 7% off on average (0.23 eV, and at worst 32% too low, for Pt in Pt) for self-diffusion in 9 metals, and 6% off on average (0.22 eV, and at worst 17% too high, for Al in Zr) for 14 solutes in Ni, W, Ti and Zr. Differences between guests in one host were off by 0.28 eV, which is 74% of their mean size, and 10 of the 11 over 0.3 eV had the right sign. That misses our mark for the differences. The barrier wasn't checked apart from the other terms. In tests, a final mesh 1.6 times as dense moved 9 barriers by 0.01 eV on average (0.4% of their size, and 0.03 eV at most), and 21 vacancies' formation energies by 0.03 eV on average (1.4% of their size, and 0.13 eV at most). Cells of twice the size moved 14 barriers by 0.09 eV on average (3.0% of their size, and 0.39 eV at most), and 12 vacancies' formation energies by 0.07 eV on average (2.3% of their size, and 0.29 eV at most). VASP in our DFT code's place moved 7 barriers by 0.01 eV on average (0.3% of their size, and 0.02 eV at most), and 4 vacancies' formation energies by 0.01 eV on average (0.3% of their size, and 0.02 eV at most). The search can miss a lower path or form. Of 53 routes that a test searched again, twice as hard and with other potentials, 4 ended with a saddle or a resting form over 0.1 eV lower, and 2 with one that much higher, by up to 23% of the barrier. Binding energies are less sure in proportion. The denser mesh moved 7 of them by 0.03 eV on average (9% of their size, and 0.06 eV at most), and the larger cells moved 10 by 0.04 eV (10%, and 0.14 eV at most).", "host": {"name": "W", "structure": "body-centred cubic", "space_group": "Im-3m (229)", "r²SCAN lattice constants, Å": [3.169, 3.169, 3.169], "r²SCAN bulk modulus, GPa": 319, "supercell": "108 sites, at least 13.44 Å from their images"}, "values": {"migration barrier, eV": {"r²SCAN": 1.87, "PBEsol": 1.74, "RPBE": 1.65, "optB86b-vdW": 1.71}, "vacancy's formation energy, eV": {"r²SCAN": 3.61, "PBEsol": 3.41, "RPBE": 3.24, "optB86b-vdW": 3.27}, "activation energy with equilibrium vacancies, eV": {"r²SCAN": 5.45, "PBEsol": 5.19, "RPBE": 4.9, "optB86b-vdW": 5.03}, "binding energy of the lowest pair, eV": {"r²SCAN": 0.03, "PBEsol": -0.03, "RPBE": -0.01, "optB86b-vdW": -0.05}, "activation energy at a fixed concentration of vacancies, eV": {"r²SCAN": 1.84, "PBEsol": 1.77, "RPBE": 1.66, "optB86b-vdW": 1.75}, "r²SCAN binding energy of a pair 4.48 Å apart, partly with the quicker settings, eV": -0.09, "the path's highest hop that moves the guest": {"in which": "the guest moves 2.53 Å", "its top over the lowest pair, eV": {"r²SCAN": 0.57, "PBEsol": 0.53, "RPBE": 0.52, "optB86b-vdW": 0.51}}, "directions": "That barrier is for travel in all three dimensions.", "agreement": "r²SCAN, PBEsol, RPBE and optB86b-vdW put the migration barrier from 1.65 to 1.87 eV, a spread of 12% of r²SCAN's value."}, "rates": {"about": "Each is log₁₀ of a rate in s⁻¹, as ν exp(−E/kT) with that functional's energy. ν is 2.6 THz, the frequency in a sine-shaped well of the limiting hop's r²SCAN height, length and mass. That leaves out the entropy and the number of equivalent hops, which can add two or more decades, and an error of 0.1 eV is 0.75 decades at 400 °C.", "one pair's passages over the highest saddle": {"100 °C": {"r²SCAN": -12.8, "PBEsol": -11.1, "RPBE": -9.8, "optB86b-vdW": -10.6}, "400 °C": {"r²SCAN": -1.5, "PBEsol": -0.6, "RPBE": 0.1, "optB86b-vdW": -0.4}, "800 °C": {"r²SCAN": 3.7, "PBEsol": 4.2, "RPBE": 4.7, "optB86b-vdW": 4.4}}, "one guest atom's, with equilibrium vacancies": {"100 °C": {"r²SCAN": -61.2, "PBEsol": -57.7, "RPBE": -53.8, "optB86b-vdW": -55.5}, "400 °C": {"r²SCAN": -28.4, "PBEsol": -26.4, "RPBE": -24.3, "optB86b-vdW": -25.2}, "800 °C": {"r²SCAN": -13.2, "PBEsol": -12.0, "RPBE": -10.6, "optB86b-vdW": -11.2}}}, "the lowest form, in r²SCAN": {"form": "The guest is on a site of W, 0.11 Å from its centre. Empty site: W (2.6 Å from the guest).", "guest's nearest atoms' distances, Å": {"W": [2.73, 2.73, 2.73, 2.77, 2.77, 2.77, 2.85, 3.06, 3.07, 3.07, 3.2, 3.2, 3.2]}, "guest's Bader charge, e": 0.83, "guest's Bader volume, Å³": 3.0, "guest's moment, μB": 0.0, "relaxation volume, Å³": -7.2, "atoms around the guest (x y z from it, Å)": "W 1.65 -1.54 -1.54; W -1.53 1.65 -1.54; W -1.54 -1.54 1.65; W 1.63 1.63 -1.53; W 1.63 -1.53 1.63; W -1.52 1.63 1.63; W 1.65 1.65 1.65; W -3.06 0.05 0.05; W 0.05 -3.07 0.05; W 0.05 0.05 -3.07; W 0.07 3.20 0.06; W 0.07 0.06 3.20; W 3.20 0.06 0.06"}, "the highest saddle, in r²SCAN": {"on a hop in which": "an atom of W moves 2.67 Å", "that atom's nearest atoms' distances, Å": {"W": [2.67, 2.67, 2.67, 2.67, 2.68, 2.69, 3.33, 3.34, 3.35, 3.46, 3.46], "Li": [3.38]}, "guest's nearest atoms' distances, Å": {"W": [2.7, 2.73, 2.73, 2.78, 2.78, 2.8, 2.9, 3.06, 3.07, 3.08, 3.21, 3.23, 3.24, 3.38]}, "guest's Bader charge, e": 0.83, "guest's Bader volume, Å³": 3.0, "guest's moment, μB": 0.0, "relaxation volume, Å³": -6.2, "atoms around the guest (x y z from it, Å)": "W -1.48 -1.71 -1.48; W -1.49 1.53 1.69; W 1.69 1.53 -1.50; W 1.68 -1.65 -1.48; W -1.48 -1.65 1.68; W 1.67 1.52 1.67; W 1.69 -1.65 1.68; W -3.06 -0.08 0.12; W 0.12 -0.09 -3.06; W 0.09 3.08 0.09; W 0.10 -3.20 0.10; W 3.23 -0.07 0.10; W 0.10 -0.07 3.23; W -2.34 0.66 -2.35"}, "path": {"about": "Energies here are r²SCAN's with the quicker settings, over form A, which is the lowest with the final ones. These hops can be repeated without end, and each round advances the guest by 1.58 Å along [1 0 0] on average.", "forms": {"A": {"energy, eV": 0.0, "form": "The guest is on a site of W, 0.11 Å from its centre. Empty site: W (2.6 Å from the guest)."}, "B": {"energy, eV": 0.12, "form": "The guest is on a site of W, 0.0 Å from its centre. Empty site: W (4.5 Å from the guest)."}}, "hops": [{"from": "A", "to": "B", "in which": "an atom of W moves 2.67 Å", "top, eV": 1.83}, {"from": "B", "to": "A", "in which": "an atom of W moves 2.67 Å", "top, eV": 1.83}, {"from": "A", "to": "A", "in which": "the guest moves 2.53 Å", "top, eV": 0.55}]}, "run_times": ["r²SCAN relaxation of the perfect supercell, in our DFT code (108 atoms): 88 s on 16 vCPUs (AMD EPYC).", "r²SCAN single points at the full cutoff, on the fine mesh with a search for lower electronic states, and on the coarse mesh, in our DFT code, 6 runs (107 to 108 atoms): 677 to 2,444 s each on 16 vCPUs (AMD EPYC, Intel Xeon).", "single points in PBEsol, RPBE, optB86b-vdW, in our DFT code, 4 runs (107 to 108 atoms): 167 to 733 s each on 8 vCPUs (AMD EPYC).", "relaxations of a reference crystal or molecule in each functional, in our DFT code, 4 runs (1 to 2 atoms): 4 to 13 s each on 8 vCPUs (AMD EPYC).", "a search for forms and paths with the learned potential PET-OMat-S 1.0, which only proposes structures (107 atoms): 166 s on 8 vCPUs (Intel Xeon).", "a stretch of the search for the lowest path, which is many r²SCAN relaxations and elastic bands, in our DFT code, 2 runs (107 atoms): 738 to 3,246 s each on 16 vCPUs (Intel Xeon).", "a search for single sites' forms with the learned potential PET-OMat-S 1.0, which only proposes structures, 2 runs (107 to 108 atoms): 49 to 94 s each on 4 vCPUs (AMD EPYC).", "r²SCAN relaxations of one site, in our DFT code, 2 runs (107 to 108 atoms): 178 to 191 s each on 8 vCPUs (AMD EPYC)."]}